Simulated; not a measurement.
{"formula": "Cr3BO6", "space_group": "Pnma", "property": "a calculation that gave no result", "of": {"calculation": "magnetocrystalline anisotropy", "settings": {"functional": "r2SCAN", "self-consistent": false}}, "method": {"name": "magnetocrystalline anisotropy, for the crystal as relaxed in r²SCAN+U (U = 1 eV on Cr)", "program": "dft"}, "notes": ["The remaining notes are on the crystal's structure and ground state.", "In our tests on oxides, the gap in r²SCAN with a U missed measured ones by 0.5 eV on average, and was about as often too wide as too narrow.", "r²SCAN+U can choose the wrong magnetic order, or give one to a crystal that really has none."], "caution": "The crystal's structure or ground state is in some doubt; see the notes after the results.", "structure": {"cell": {"a": 9.891, "b": 8.406, "c": 4.426}, "sites": [["Cr", "4c", 0.0954, 0.25, 0.0228], ["Cr", "8d", 0.1282, 0.5695, 0.5016], ["B", "4c", 0.2787, 0.25, 0.5793], ["O", "4c", 0.2769, 0.25, 0.2535], ["O", "4c", 0.4186, 0.25, 0.7162], ["O", "8d", 0.0326, 0.0815, 0.2664], ["O", "8d", 0.2112, 0.1098, 0.7278]], "relaxed_in": "r²SCAN+U (U = 1 eV on Cr)", "starting_structure": "a measured one from the Crystallography Open Database"}, "ground_state": {"method": "r²SCAN+U", "program": "dft", "energy_above_hull_meV_per_atom": 21, "magnetic_order": "antiferromagnetic", "kind_of_order_is_decided_in_this_method": false}, "notes_on_the_results": {"notes": ["The anisotropy is not settled, since the spins' response to spin–orbit coupling comes out unstable. An unstable response may be the method's fault, or the calculated collinear order may be no minimum.", "The remaining notes are on the crystal's structure and ground state.", "The magnetic order is undecided, since the lowest states are too close to rank with confidence.", "The gap depends on the order: in r²SCAN+U and on the same k-points, another state, with a net moment of 3.0 μB per formula unit, has a gap that is 0.14 eV narrower.", "In its magnetic order, a distortion shifts atoms by up to 0.01 Å, which is averaged out in the structure that is given."]}, "run_times": {"this_calculation": ["r²SCAN single point with force-theorem magnetic anisotropy, stopped by an error, 3 runs (40 atoms, 45 k-points, spin-polarised): 2.4 to 3.1 min each on 16 vCPUs (AMD EPYC), summing to 8.4 min."]}}